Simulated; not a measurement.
{"formula": "AgSnTeO6", "space_group": "C2/c", "property": "effective masses", "method": {"name": "r²SCAN without spin–orbit coupling or phonons, as the bare bands' conductivity masses, averaged over each edge's carriers at 300 K", "program": "The DFT code and BoltzTraP2 26.3.1", "known_error": "We have no test on magnets or on bands as narrow as its electrons', whose masses depend strongly on the functional, and whose real carriers often hop as small polarons."}, "notes": ["A carrier's mass is the harmonic mean over directions.", "The distance to the next band is the least at one k-point, among the states within 0.1 eV of the edge.", "The moments are held in their order, which a real crystal may have lost at 300 K. Another order, even of nearly the same energy, can halve or double a heavy mass.", "Coordinates of k are in the reciprocal axes of the conventional cell.", "The remaining notes are on the crystal's structure and ground state.", "r²SCAN can choose the wrong magnetic order, or give one to a crystal that really has none."], "caution": "Some of these results are doubtful; see the notes after them.", "structure": {"cell": {"a": 5.2, "b": 9.409, "c": 9.543, "beta": 91.58}, "sites": [["Ag", "4a", 0, 0, 0], ["Sn", "4e", 0, 0.3049, 0.25], ["Te", "4e", 0, 0.6352, 0.25], ["O", "8f", 0.1466, 0.4796, 0.36], ["O", "8f", 0.1772, 0.2248, 0.8605], ["O", "8f", 0.1978, 0.149, 0.3668]], "relaxed_in": "r²SCAN", "starting_structure": "a calculated one from the Alexandria database"}, "values": {"electron_mass_mₑ": 3.2, "electron_masses_by_direction_mₑ": {"at 11° from the normal to the bc plane": 1.8, "along b": 3.8, "at 11° from c": 8.2}, "electron_density_of_states_mass_mₑ": 6.6, "effective_density_of_conduction_states_at_300_K_per_cm3": 4.2e+20, "conduction_bottom_at": "near k = (0.19, 0.44, 0.21)", "distance_to_the_next_conduction_band_of_its_spin_eV": 1.74, "hole_mass_mₑ": 1.6, "hole_masses_by_direction_mₑ": {"along [10−1]": 1.3, "along b": 1.6, "at 28° from the normal to the bc plane": 2.0}, "hole_density_of_states_mass_mₑ": 3.3, "effective_density_of_valence_states_at_300_K_per_cm3": 1.5e+20, "valence_top_at": "near k = (0.66, 0, −0.31)", "distance_to_the_next_valence_band_of_its_spin_eV": 0.36}, "ground_state": {"method": "r²SCAN", "program": "dft", "energy_above_hull_meV_per_atom": 40, "magnetic_order": "antiferromagnetic"}, "notes_on_the_results": {"notes": ["HSE06 puts the conduction bottom near k = (0.28, 0.42, −0.33), so the electrons' masses may differ from these.", "The gap of these bands, 0.61 eV, is well under HSE06's, 1.89, so their edges may be other states than the real ones, or have other shapes.", "The remaining notes are on the crystal's structure and ground state.", "The crystal's relaxation began in space group P-31c with 18 atoms in the primitive cell, and didn't keep that symmetry.", "Against the structure on which the magnetic orders were first compared, the lowest one's relaxation strains the crystal by up to 2.6% and shifts atoms by up to 0.35 Å.", "Without a U, the gap in r²SCAN of a compound with moments on an open d shell can be several times too narrow."]}, "run_times": {"this_property": ["r²SCAN single point with band energies, 6 runs (18 atoms, 160 k-points, spin-polarised): from 46 s (bands at 2 k-points) to 2.0 min (bands at 320 k-points) on 16 vCPUs (AMD EPYC), summing to 9.0 min.", "BoltzTraP2, band interpolation and Boltzmann transport (18 atoms, 6 bands, 645 irreducible k-points): 10 s on 4 vCPUs (AMD EPYC).", "Together these used 2.4 vCPU-hours."]}}